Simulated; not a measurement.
{"formula": "Sn0.738S0.262O2", "space_group": "P4_2/mnm", "property": "random alloy", "of": {"alloy": "Sn1-xSxO2", "x": 0.262}, "method": {"name": "r²SCAN on a special quasirandom cell of 126 atoms, at 0 K and without the entropy of mixing; the gap is HSE06's without spin–orbit coupling, self-consistent on one k-point, plus what a dense mesh adds in the end members, and with degenerate band edges averaged", "program": "The DFT code, and icet 4.0 for the arrangement", "known_error": "In our tests on 31 oxides and halides of Zn, Cd, Ga, In, Ge, Sn or Sb, HSE06's gap was nearly always narrower than the measured one, by 0.55 eV on average."}, "notes": ["The distances are means over each shared site's 6 nearest atoms in the structure that is given, and leave out any bond that the cell has formed since.", "The formation energy is relative to grey Sn, orthorhombic S₈ and O₂ molecules."], "caution": "Some of these results are doubtful; see the notes after them.", "values": {"band_gap_eV": 2.27, "band_gap_with_spin_orbit_eV": 2.27, "gap_type": null, "bowing_at_this_x_eV": null, "end_members_gaps_in_this_structure_eV": {"SnO2": 2.84}, "mixing_energy_meV_per_atom": -163.3, "interaction_parameter_eV_per_shared_site": -2.534, "formation_energy_eV_per_atom": -1.493, "density_g_per_cm3": 5.71, "volume_Å3_per_atom": 12.41, "volume_above_vegards_law_percent": 6.9, "mean_lengths_of_the_given_structures_bonds_Å": {"Sn–O": 2.09, "S–O": 2.13}}, "structure": {"cell": {"a": 4.821, "c": 3.206}, "sites": [[{"Sn": 0.738, "S": 0.262}, "2a", 0, 0, 0], ["O", "4f", 0.3065, 0.3065, 0]], "relaxed_in": "r²SCAN", "starting_structure": "one between the relaxed SnO2 and SO2, both begun in the structure of SnO2, which is a measured one from the Crystallography Open Database"}, "ground_state": {"method": "r²SCAN", "program": "dft", "energy_above_hull_meV_per_atom": 188}, "notes_on_the_results": {"notes": ["The cell didn't keep the structure that is given, since its atoms lie 0.29 Å (rms) from their sites, so its values are those of a distorted form.", "Its mixing energy is beyond any such alloy's, so the calculation probably failed.", "The valence top has only 5% of its weight at Γ and the conduction bottom has only 42% of its weight at Γ, unlike an end member's, so the gap counts as neither direct nor indirect. It may be narrower in a larger cell.", "The bowing has no value, since SO2 has no gap in this structure.", "By a learned potential, SO2 would distort in this structure and gain 1134 meV per atom. Its energy and volume leave that out, while the alloy's cell was free to distort, so the mixing energy may be too low, and the departure from Vegard's law may be the distortion's.", "Among measured and predicted phases the hull is of SnO2 (P4_2/mnm), Sn(SO4)2 (Pbca) and S, and lies 351 meV per atom below the end members in this structure, from which the mixing energy is taken.", "The structure is the supercell's average, in SnO2's symmetry, and the atoms lie up to 0.66 Å from its sites. A learned potential took the relaxation's first steps, and DFT finished it."]}, "run_times": {"this_property": ["r²SCAN single point, 4 runs (6 atoms): from 4 s (72 k-points) to 11 s (168 k-points) on 4 vCPUs, summing to 29 s.", "r²SCAN relaxation (6 atoms, 175 k-points, 5 steps): 5 s on 4 vCPUs (Intel Xeon).", "r²SCAN single point with band energies, 2 runs (6 atoms, 175 k-points): 4 s (bands at 3 k-points) and 9 s (bands at 93 k-points) on 4 vCPUs (Intel Xeon).", "r²SCAN+SOC single point with band energies (6 atoms, 72 k-points, bands at 9 k-points): 6 s on 4 vCPUs (Intel Xeon).", "The learned potential PET-MAD, first guess at the structure, which DFT may not use (6 atoms): 14 s on 4 vCPUs (AMD EPYC).", "r²SCAN single point, 6 runs (6 atoms): from 3 s (252 k-points, light settings) to 7 s (1,408 k-points) on 4 vCPUs (Intel Xeon), summing to 27 s.", "r²SCAN relaxation, 3 runs (6 atoms): from 4 s (216 k-points, 2 steps) to 10 s (576 k-points, 9 steps) on 4 vCPUs (Intel Xeon), summing to 21 s.", "r²SCAN relaxation, 2 runs: 8 s (6 atoms, 1,408 k-points, 7 steps) and 80 s (126 atoms, 2×2×2 k-mesh, 8 steps) on 16 vCPUs (AMD EPYC).", "r²SCAN single point with band energies, 2 runs (6 atoms): 4 s (21 k-points, bands at 3 k-points) and 8 s (686 k-points, bands at 318 k-points) on 4 vCPUs (Intel Xeon).", "r²SCAN single point with band energies (126 atoms, 1 k-point, bands at 1 k-point): 25 s on 16 vCPUs (Intel Xeon).", "The learned potential PET-MAD, relaxations of the shaken end members, with the choice of their supercell (126 atoms): 3.5 min on 4 vCPUs (Intel Xeon).", "HSE06 single point with band energies, 3 runs (6 atoms, bands at 3 k-points): from 5 s (175 k-points) to 7 s (250 k-points) on 16 vCPUs (Intel Xeon), summing to 18 s.", "icet and the learned potential PET-MAD, search for a special quasirandom structure, and its relaxation to start DFT from (126 atoms): 2.0 min on 4 vCPUs (Intel Xeon).", "r²SCAN+SOC single point with band energies (6 atoms, 21 k-points, bands at 3 k-points): 6 s on 4 vCPUs (Intel Xeon).", "r²SCAN+SOC single point with band energies (126 atoms, 1 k-point, bands at 1 k-point): 94 s on 16 vCPUs (Intel Xeon).", "HSE06 single point with unfolded bands (126 atoms, 1 k-point, bands at 1 k-point): 11 min on 16 vCPUs (AMD EPYC).", "Together these used 4.4 vCPU-hours.", "Of these, the runs added for a random alloy's supercell (methods run: r²SCAN, a learned potential, HSE06, r²SCAN+SOC) used 4.4 vCPU-hours.", "A calculation may also rest on runs that weren't added for it.", "Its runs, timed or not, include those on its pure end members."]}}